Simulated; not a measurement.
{"formula": "Sn(OH)Cl", "space_group": "C2/m", "property": "effective masses", "method": {"name": "r²SCAN+rVV10 without spin–orbit coupling or phonons, as the bare bands' conductivity masses, averaged over each edge's carriers at 300 K", "program": "The DFT code and BoltzTraP2 26.3.1", "known_error": "In our tests against HSE06 with spin–orbit coupling, r²SCAN's mean masses were 8% off for the electrons of 12 semiconductors and 13% off for the holes of nine, which were mostly too light."}, "notes": ["A carrier's mass is the harmonic mean over directions.", "The distance to the next band is the least at one k-point, among the states within 0.1 eV of the edge.", "Spin–orbit coupling on its heavy atoms can change the masses markedly.", "Coordinates of k are in the reciprocal axes of the conventional cell.", "The remaining notes are on the crystal's structure and ground state.", "The gap in r²SCAN+rVV10 is typically 20 to 30% too narrow, by our tests."], "caution": "Some of these results are doubtful; see the notes after them.", "values": {"electron_mass_mₑ": 0.42, "electron_masses_by_direction_mₑ": {"at 13° from the normal to the bc plane": 0.3, "along b": 0.43, "at 13° from c": 0.67}, "electron_density_of_states_mass_mₑ": 0.69, "effective_density_of_conduction_states_at_300_K_per_cm3": 1.4e+19, "conduction_bottom_at": "near k = (0.87, 0, −0.6)", "distance_to_the_next_conduction_band_eV": 0.29, "hole_mass_mₑ": 1.2, "hole_masses_by_direction_mₑ": {"along a": 0.53, "normal to the ab plane": 3.1, "along b": 5.5}, "hole_density_of_states_mass_mₑ": 3.5, "effective_density_of_valence_states_at_300_K_per_cm3": 1.7e+20, "valence_top_at": "near k = (1, 0, −0.33)", "distance_to_the_next_valence_band_eV": 0.35}, "structure": {"cell": {"a": 10.932, "b": 3.823, "c": 7.423, "beta": 118.23}, "sites": [["Sn", "4i", 0.1576, 0, 0.2552], ["O", "4i", 0.2029, 0, 0.5774], ["H", "4i", 0.1243, 0, 0.6045], ["Cl", "4i", 0.4556, 0, 0.2316]], "relaxed_in": "r²SCAN+rVV10", "starting_structure": "a calculated one, made by putting other elements into a structure from the Materials Project or the Crystallography Open Database and relaxing it with the learned potential PET-OMat"}, "ground_state": {"method": "r²SCAN+rVV10", "program": "dft", "energy_above_hull_meV_per_atom": 23, "magnetic_order": "none"}, "notes_on_the_results": {"notes": ["HSE06 puts the valence top at zone-boundary point k = (1, 0, −0.5), so the holes' masses may differ from these."]}, "run_times": {"this_property": ["r²SCAN+rVV10 single point with band energies, 2 runs (8 atoms, 72 k-points): 6 s (bands at 2 k-points) and 14 s (bands at 119 k-points) on 4 vCPUs (Intel Xeon).", "r²SCAN+rVV10 single point with band energies, 4 runs (8 atoms, 72 k-points): from 3 s (bands at 241 k-points) to 9 s (bands at 278 k-points) on 16 vCPUs, summing to 26 s.", "BoltzTraP2, band interpolation and Boltzmann transport (8 atoms, 4 bands, 606 irreducible k-points): 11 s on 4 vCPUs (AMD EPYC).", "Together these used 9.0 vCPU-minutes."]}}